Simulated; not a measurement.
{"formula": "MgPd6Bi", "space_group": "P4/mmm", "property": "electron–phonon coupling and superconductivity", "method": {"name": "Harmonic phonons and their coupling to the electrons by linear response in r²SCAN, without spin–orbit coupling, and then the isotropic Eliashberg equations, with an assumed μ* of 0.13, the conventional value (arXiv:cond-mat/9604124), which we take at the phonons' root mean square energy", "program": "dft", "known_error": "In our tests on 39 superconductors it gave 0.3 to 5.5 times the measured transition temperature, and typically 1.3 times, on 20 its λ was typically 1.5 times the value inferred from experiment, and a few metals that hardly superconduct, or don't, got transitions of up to 12 K."}, "notes": ["The mesh of phonons stands for a supercell 11 Å wide. The electrons' smearing of 0.4 eV, with which the phonons were calculated, can hide a weak charge-density wave. For the sums over the Fermi surface, the phonons and their coupling were interpolated onto a much denser mesh.", "Spin–orbit coupling is left out, which may matter with Bi.", "A transition temperature of zero means that none was found down to 0.1 K."], "caution": "Some of these results are doubtful; see the notes after them.", "values": {"electron_phonon_coupling_lambda": 0.29, "lambda_by_the_element_that_moves": {"Mg": 0.01, "Pd": 0.22, "Bi": 0.05}, "three_lowest_branches_share_of_lambda_percent": 34, "most_strongly_coupled_share_of_the_zone_that_gives_half_of_lambda_percent": 31, "superconducting_temperature_K": 0.0, "superconducting_temperature_at_other_mu_star_K": {"0.10": 0, "0.16": 0}, "superconducting_temperature_anisotropic_K": 0.0, "sommerfeld_coefficient_with_phonon_enhancement_mJ_per_K2_per_mol_of_formula_units": 15, "states_of_both_spins_at_fermi_level_per_eV_per_atom": 0.6, "plasma_energy_eV": 4.1, "root_mean_square_fermi_speed_1e6_m_per_s": 0.41, "coupling_weighted_logarithmic_mean_phonon_energy_meV": 9.5, "coupling_weighted_root_mean_square_phonon_energy_meV": 12, "lambda_times_mean_square_phonon_energy_meV2": 40, "phonon_energy_below_which_half_of_lambda_lies_meV": 10, "highest_phonon_energy_meV": 30}, "structure": {"cell": {"a": 5.653, "c": 4.05}, "sites": [["Mg", "1a", 0, 0, 0], ["Pd", "2f", 0, 0.5, 0], ["Pd", "4k", 0.2438, 0.2438, 0.5], ["Bi", "1c", 0.5, 0.5, 0]], "relaxed_in": "r²SCAN", "starting_structure": "a calculated one from the Alexandria database"}, "ground_state": {"method": "r²SCAN", "program": "dft", "energy_above_hull_meV_per_atom": 0, "magnetic_order": "none"}, "notes_on_the_results": {"notes": ["The density of states is averaged over much less than 0.1 eV, and a mean over that range differs from it.", "With an eighth of the points on the mesh for the Fermi surface, λ comes out 1% lower. The density of states on the mesh for the Fermi surface is 4% above the converged one, so λ is probably about as much too high. The figure that is given for the states at the Fermi level is the converged one, and not the mesh's. The phonons' own mesh wasn't refined. At q = (0.5, 0, 0) and q = (0.5, 0, 0.5) in the reciprocal axes of the cell that is given, where a distortion would double the primitive cell, the phonons are merely interpolated, so an instability there could be missed."]}, "run_times": {"this_property": ["r²SCAN single point, 2 runs (8 atoms): 5 s (72 k-points) and 13 s (686 k-points) on 4 vCPUs (Intel Xeon).", "r²SCAN relaxation (8 atoms, 300 k-points, 2 steps): 11 s on 4 vCPUs (Intel Xeon).", "r²SCAN DFPT electron–phonon coupling with its ground state, Boltzmann resistivity and Eliashberg equations (8 atoms, 216 k-points, 8-point q-mesh, 4,096-point fine k- and q-mesh): 20 min on 60 vCPUs (Intel Xeon).", "Together these used 20 vCPU-hours."]}}